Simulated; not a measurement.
{"formula": "GdRuO4", "space_group": "C2/c", "property": "altermagnetism and spin splitting", "method": {"name": "r²SCAN", "program": "dft", "known_error": "Its classing of a given order agreed with a second analysis for all 137 antiferromagnets in our tests, so it is as sure as the calculated order and structure."}, "notes": ["These values belong to the calculated collinear order, which may well not be the real one, and another order would have others.", "The remaining notes are on the crystal's structure and ground state.", "r²SCAN can choose the wrong magnetic order, or give one to a crystal that really has none."], "caution": "The crystal's structure or ground state is in some doubt; see the notes after the results.", "values": {"is_altermagnet": false, "largest_spin_moment_within_a_sphere_μB": 6.85}, "structure": {"cell": {"a": 6.791, "b": 10.847, "c": 5.009, "beta": 127.02}, "sites": [["Gd", "4e", 0, 0.1361, 0.25], ["Ru", "4e", 0, 0.5835, 0.25], ["O", "8f", 0.146, 0.2976, 0.6566], ["O", "8f", 0.2325, 0.4611, 0.2269]], "relaxed_in": "r²SCAN", "starting_structure": "a calculated one from the Open Quantum Materials Database"}, "ground_state": {"method": "r²SCAN", "program": "dft", "energy_above_hull_meV_per_atom": 51, "magnetic_order": "antiferromagnetic"}, "notes_on_the_results": {"notes": ["In the calculated order, Ru spins are opposed in half of the Ru–Ru pairs at 3.09 Å. In the calculated order, Gd spins are opposed in all of the Gd–Gd pairs at 3.70 Å and in half at 3.87 Å. The real crystal's pattern can be another.", "It isn't an altermagnet, since a translation takes one spin's atoms to the other's, which makes the two spins' bands the same at every k-point. None of the orders that were searched is one.", "The remaining notes are on the crystal's structure and ground state.", "The crystal lies 51 meV per atom above another structure of this formula, one built by analogy with a form of SmRuO₄, in space group P2_1/c.", "In its magnetic order, a distortion shifts atoms by up to 0.01 Å, which is averaged out in the structure that is given.", "Without a U, the gap in r²SCAN of a compound with moments on an open d shell can be several times too narrow.", "The ground state leaves out spin–orbit coupling, which is strong on Ru, and can change or remove the moments, and with them the order and any gap."]}}